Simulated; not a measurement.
{"formula": "CdV2O6", "space_group": "C2/m", "property": "Seebeck coefficient against doping and temperature", "of": {"carriers": "electrons"}, "method": {"name": "Boltzmann equation at a constant relaxation time, on r²SCAN's bands with spin–orbit coupling", "program": "The DFT code and BoltzTraP2 26.3.1", "known_error": "In our only tests with gaps over 1 eV in r²SCAN, on three oxides and TiCoSb, whose gaps reach 2.2 eV, it fell short of all 14 measured coefficients, typically by a third."}, "notes": ["BoltzTraP2 interpolated the bands from 330 k-points that symmetry leaves distinct, and misses further points near the edges by about 1 meV.", "Each mass is that of one parabolic band with as many electrons and the same conductivity or Seebeck coefficient.", "The values without an axis are for grains of all orientations side by side. In so low a symmetry the axes are the conductivity's principal ones, which are found anew at each doping and temperature.", "While one sign of carrier conducts, the coefficient depends on how the relaxation time changes with energy, and not on its length. The second set of values has scattering in proportion to the density of states, which in doped crystals missed measurements by more, nearly always falling short, and sometimes had the wrong sign.", "Doping only moves the Fermi level in the static crystal's bands, which is crude at 10²¹ per cm³. Phonon drag and polarons are left out, and whether the crystal can be so doped or so heated isn't calculated.", "The remaining notes are on the crystal's structure and ground state.", "In our tests on thirteen oxides of pentavalent V, the gap in r²SCAN was from 13% narrower than the measured one to 30% wider, and more often wider."], "caution": "Some of these results are doubtful; see the notes after them.", "structure": {"cell": {"a": 9.895, "b": 3.593, "c": 7.074, "beta": 102.87}, "sites": [["Cd", "2a", 0, 0, 0], ["V", "4i", 0.2346, 0, 0.674], ["O", "4i", 0.0844, 0, 0.7325], ["O", "4i", 0.2477, 0, 0.3963], ["O", "4i", 0.3605, 0, 0.8777]], "relaxed_in": "r²SCAN", "starting_structure": "a calculated one from the Materials Project"}, "values": {"net_doping_per_cm3": [1e+18, 1e+19, 1e+20, 1e+21], "seebeck_coefficient_microvolt_per_K": {"300 K": [-741, -543, -345, -152], "600 K": [-810, -611, -413, -217], "900 K": [-848, -649, -451, -254]}, "seebeck_coefficient_with_scattering_by_density_of_states_microvolt_per_K": {"300 K": [-714, -516, -320, -132], "600 K": [-781, -582, -384, -188], "900 K": [-825, -626, -428, -232]}, "seebeck_coefficient_by_axis_microvolt_per_K": {"best conducting": {"300 K": [-723, -524, -326, -177], "600 K": [-838, -640, -442, -245], "900 K": [-870, -672, -473, -275]}, "second": {"300 K": [-767, -568, -370, -126], "600 K": [-769, -570, -372, -172], "900 K": [-802, -603, -405, -207]}, "third": {"300 K": [-710, -511, -315, -142], "600 K": [-814, -615, -418, -228], "900 K": [-859, -661, -462, -265]}}, "conductivity_over_relaxation_time_1e18_per_ohm_m_s": {"300 K": [0.006, 0.06, 0.6, 5.8], "600 K": [0.0053, 0.052, 0.52, 5.0], "900 K": [0.0046, 0.046, 0.46, 4.4]}, "conductivity_over_relaxation_time_by_axis_1e18_per_ohm_m_s": {"best conducting": {"300 K": [0.009, 0.09, 0.89, 8.4], "600 K": [0.0087, 0.087, 0.87, 8.8], "900 K": [0.0085, 0.085, 0.85, 8.5]}, "second": {"300 K": [0.0079, 0.079, 0.8, 8.0], "600 K": [0.0062, 0.062, 0.61, 5.5], "900 K": [0.0044, 0.044, 0.43, 3.9]}, "third": {"300 K": [0.0012, 0.011, 0.11, 0.9], "600 K": [0.0009, 0.009, 0.089, 0.85], "900 K": [0.00082, 0.0082, 0.081, 0.79]}}, "fermi_level_above_the_conduction_band_bottom_eV": {"300 K": [-0.17, -0.1, -0.04, 0.03], "600 K": [-0.38, -0.26, -0.14, -0.01], "900 K": [-0.61, -0.43, -0.25, -0.06]}, "conductivity_mass_in_electron_masses": {"300 K": [4.7, 4.7, 4.7, 4.9], "600 K": [5.4, 5.4, 5.4, 5.6], "900 K": [6.2, 6.2, 6.2, 6.4]}, "seebeck_mass_in_electron_masses": {"300 K": [6.8, 6.8, 6.8, 6.2], "600 K": [5.8, 5.8, 5.8, 5.6], "900 K": [5.2, 5.2, 5.2, 5.0]}, "highest_power_factor_over_relaxation_time_1e10_W_per_m_K2_s": {"300 K": 13, "600 K": 24, "900 K": 28}, "doping_at_that_power_factor_per_cm3": {"300 K": 8e+20, "600 K": 1e+21, "900 K": 1e+21}, "seebeck_coefficient_at_that_power_factor_microvolt_per_K": {"300 K": -167, "600 K": -217, "900 K": -254}, "gap_of_these_bands_eV": 2.92}, "ground_state": {"method": "r²SCAN", "program": "dft", "energy_above_hull_meV_per_atom": 0, "magnetic_order": "none"}, "notes_on_the_results": {"notes": ["The bands have a gap of 2.92 eV, against a gap of 2.93 eV without spin–orbit coupling.", "Within 0.3 eV of their bottom, the conduction bands have minima at the zone-boundary point k = (0.5, 0.5, 0) (2 valleys), at a point near k = (0.01, 0.56, 0) (2 valleys, 0.15 eV higher) and at Γ (one valley, 0.21 eV higher). Here k is in the reciprocal axes of the conventional cell. Valleys with a barrier of under 15 meV between them count as one.", "The highest power factor is sought among the dopings of 10¹⁷ to 10²¹ per cm³ that give the coefficient the carriers' own sign, and leave the Fermi level within 0.5 eV of the gap. At 600 and 900 K it is still rising at one of those limits."]}, "run_times": {"this_property": ["r²SCAN+SOC single point with band energies, 2 runs (9 atoms, 100 k-points): 16 s (bands at 112 k-points) and 25 s (bands at 250 k-points) on 16 vCPUs (Intel Xeon).", "BoltzTraP2, band interpolation and Boltzmann transport (9 atoms, 10 bands, 330 irreducible k-points): 6 s on 4 vCPUs (Intel Xeon).", "BoltzTraP2, band interpolation and search for valleys (9 atoms, 10 bands, 330 irreducible k-points): 3 s on 4 vCPUs (Intel Xeon).", "Together these used 12 vCPU-minutes."]}}